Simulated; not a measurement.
{"formula": "SrMg2WN4", "space_group": "Pmn2_1", "property": "refractive index and optical absorption", "method": {"name": "r²SCAN by independent particles, moved to HSE06's gap, without excitons, local fields, phonons or spin–orbit coupling", "program": "dft", "known_error": "In our tests on 54 crystals with direct gaps over 1.2 eV, it missed the refractive index measured below the gap by 3% on average, while Abbe numbers were about a quarter too high, and absorption near the edge was often only half the measured."}, "notes": ["If p, d or f levels of W form a band edge, spin–orbit coupling mixes them, which can brighten a weak or forbidden transition, though not one that parity forbids, and can shrink the spread between polarisations.", "The onsets share the error of HSE06's gap. In our tests on 150 semiconductors to which it gave 1 to 4 eV, HSE06 missed the measured gap by 0.3 eV on average, and was up to about 1 eV too narrow in ionic ones.", "Coordinates of k are in the reciprocal axes of the conventional cell.", "The remaining notes are on the crystal's structure and ground state.", "The gap in r²SCAN is typically 20 to 30% too narrow, by our tests."], "values": {"refractive_index_at_long_wavelengths": 2.22, "electronic_permittivity": 4.93, "refractive_index_at_589_nm": 2.3, "refractive_index_at_589_nm_by_polarisation": {"along a": 2.31, "along b": 2.3, "along c": 2.3}, "birefringence_at_long_wavelengths": 0.011, "birefringence_at_589_nm": 0.011, "abbe_number": 21, "onset_of_direct_absorption_at_1_per_μm_eV": 4.49, "onset_above_band_gap_eV": 0.6, "onset_of_direct_absorption_at_10_per_μm_eV": 4.62, "direct_absorption_at_589_nm_per_μm": 0, "efficiency_of_an_ideal_solar_cell_0.5_μm_thick_by_direct_absorption_percent": 0.0}, "structure": {"cell": {"a": 7.481, "b": 5.738, "c": 5.477}, "sites": [["Sr", "2a", 0, 0.1852, 0], ["Mg", "4b", 0.2472, 0.3285, 0.4843], ["W", "2a", 0, 0.804, 0.477], ["N", "2a", 0, 0.1317, 0.5234], ["N", "2a", 0, 0.7573, 0.139], ["N", "4b", 0.2014, 0.6643, 0.6108]], "relaxed_in": "r²SCAN", "starting_structure": "a calculated one from the Alexandria database"}, "ground_state": {"method": "r²SCAN", "program": "dft", "energy_above_hull_meV_per_atom": 23, "magnetic_order": "none"}, "notes_on_the_results": {"notes": ["Every transition is moved up by 0.63 eV, which makes the least direct gap 4.08 eV, as in HSE06. The band gap in HSE06 is 3.89 eV, and without phonons nothing is absorbed between the two.", "The transition across r²SCAN's least direct gap, at a point near k = (0, 0.07, 0), is forbidden or nearly so: its Kane energy 2|p|²/m is under 0.01 eV. The first transition at that point whose mean Kane energy is 1 eV or more lies 1.36 eV higher.", "Direct absorption that is under 1 per μm, but can still matter in a thick piece, begins at the least direct gap of 4.08 eV.", "Some polarisation reaches 1 per μm at 4.36 eV, and at 4.53 eV all of them do, a spread of 0.17 eV. By axis, it is first reached at 4.36 eV along a, 4.53 eV along b and 4.52 eV along c.", "Up to 11 eV, the mean ε₂, smoothed, has peaks of 6.7 at 5.6 eV and 7.8 at 8.1 eV."]}, "run_times": {"this_property": ["HSE06 single point with band energies (16 atoms, 24 k-points, bands at 7 k-points): 20 s on 16 vCPUs (AMD EPYC).", "r²SCAN single point with independent-particle optics, 2 runs (16 atoms, 72 k-points): 35 s (1 k-point for the optics, 46 empty bands) and 5.4 min (70 empty bands) on 4 vCPUs (AMD EPYC).", "Together these used 29 vCPU-minutes."]}}